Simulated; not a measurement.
{"formula": "PbCO3", "space_group": "Pnma", "property": "point defect", "of": {"defect": "Cl on O's site", "site": ["O", "4c", 0.097, 0.25, 0.5888]}, "method": {"name": "r²SCAN supercell at one k-point, searched from several starting structures in PBEsol, relaxed in VASP, given its energies by single points in our DFT code, corrected for its size, and set against HSE06's band edges", "program": "VASP 6.6.1 for the supercells' structures, with our DFT code for their energies, our DFT code for the band edges and the permittivity, and pydefect 0.10.1 for the correction", "known_error": "Twenty donors' levels were 0.15 eV from measured ones on average, but the seven deeper than 0.1 eV were 0.4 off and the worst 1.4; formation energies were 0.5 eV off for Schottky and Frenkel pairs, nearly all in halides, and a like calculation of neutral oxygen vacancies was 0.8 eV off. All those tests but the oxygen vacancies' had VASP's energies for the supercells, and not our DFT code's. The cells weren't relaxed again in our DFT code, which would usually change the energies only slightly."}, "notes": ["Charges from +1 to −1 were calculated, in a supercell of 80 atoms whose images lie 10.5 Å apart. There, at one mean-value k-point, away from Γ, VASP relaxed twelve defect structures with PBEsol, and then, with r²SCAN, the best at each charge that the defect held. A relaxation stops, often at its first step in the second functional, once it is predicted to gain under 4 meV more in the first or 8 meV in the second, and that gain is counted. One that runs out of steps may have up to 50 meV left. The size correction (after Kumagai and Oba) uses a static permittivity of 20 to 34 by axis. Of two sites it is on the one that is lowest at a charge of +1, by 0.13 eV in PBEsol. Its other charges were started only there, and on another site its levels may differ.", "Only the nearest neighbours are listed, so longer bonds may be left out. In such a compound of Pb, HSE06's gap may be too wide as well as too narrow, and the levels' depths err with it. The edges' error also passes into the formation energies of charged states, and of those with a shallow or localised carrier.", "The remaining notes are on the crystal's structure and ground state.", "The gap in r²SCAN is typically 20 to 30% too narrow, by our tests.", "With spin–orbit coupling a gap in r²SCAN is usually too narrow, so it needn't be nearer the real one than the gap without."], "values": {"host_band_gap_eV": 4.63, "stable_charges": [1, -1], "transition_levels": [{"charges": "+1/-1", "above_valence_band_eV": 2.8, "below_conduction_band_eV": 1.83}], "formation_energy_with_fermi_level_at_valence_band_top_eV": {"+1": -0.52, "0": 2.94, "-1": 5.08}, "formation_energy_with_fermi_level_in_mid_gap_eV": 1.8, "growth_for_these_energies": {"favours_the_defect": "most", "chemical_potentials_from_elements_at_0_K_eV": {"Cl": -1.49, "O": -2.05}, "in_equilibrium_with": ["elemental C", "solid CO₂ from the Materials Project", "solid Pb₂(CO₃)Cl₂ from the Materials Project"]}}, "structure": {"cell": {"a": 6.094, "b": 5.189, "c": 8.529}, "sites": [["Pb", "4c", 0.2459, 0.25, 0.0831], ["C", "4c", 0.0886, 0.25, 0.7397], ["O", "4c", 0.097, 0.25, 0.5888], ["O", "8d", 0.0906, 0.0351, 0.8155]], "relaxed_in": "r²SCAN", "starting_structure": "a calculated one from the Materials Project"}, "ground_state": {"method": "r²SCAN", "program": "our DFT code", "energy_above_hull_meV_per_atom": 0, "magnetic_order": "none"}, "notes_on_the_results": {"notes": ["Aligned by the mean electrostatic potential, HSE06's valence-band top lies 0.52 eV below r²SCAN's, and its conduction-band bottom 0.30 eV above r²SCAN's, whose gap is 3.81 eV with the supercell's settings. These values leave out spin–orbit coupling, which narrows the ground state's gap by 0.27 eV. Unless it is said below, a deep level stays put while those edges move, so its depth changes by that edge's shift.", "The formation energies and levels are from single points in our DFT code with r²SCAN, at the same k-point, on the structures that VASP relaxed: the perfect cell's and the defect's at charges of +1, 0 and −1. The elements' energies are our DFT code's too, as the chemical potentials are. The structures, the spins and the orbitals that decide which states count are VASP's. So are r²SCAN's own gap and band edges above.", "The level (+1/−1) takes more than one electron at once (negative U), and there the charge 0 lies 0.65 eV higher.", "At a charge of +1, it has 1 C at 1.89 Å, where O had 1 C at 1.29 Å, and lies 0.6 Å off the site. At a charge of −1, it has 4 Pb at 2.69 to 3.22 Å, 2 C at 2.75 to 3.23 Å and 6 O at 2.87 to 3.18 Å, where O had 2 C at 1.29 to 3.33 Å, 4 O at 2.23 to 3.23 Å and 3 Pb at 2.59 to 2.77 Å, and lies 1.1 Å off the site, and one C atom has moved 1.0 Å off its site.", "Cl₂ and O₂ are taken as no richer than at 1000 K and 1 bar, and all else is at 0 K. With the Fermi level less than 0.52 eV above the valence-band top its energy is below zero, so it would form until it had pushed the Fermi level back.", "The remaining notes are on the crystal's structure and ground state.", "The crystal's relaxation began in space group P2_1/c with 20 atoms in the primitive cell, and ended within 0.03 Å of the higher symmetry of space group Pnma."]}, "run_times": {"this_property": ["Our DFT code, r²SCAN single point, 2 runs (20 atoms): 13 s (36 k-points) and 24 s (144 k-points) on 4 vCPUs (AMD EPYC).", "Our DFT code, HSE06 single point with band energies (20 atoms, 24 k-points, bands at 1 k-point): 44 s on 16 vCPUs (AMD EPYC).", "Our DFT code, r²SCAN single point with band energies (20 atoms, 90 k-points, bands at 4 k-points): 19 s on 4 vCPUs (AMD EPYC).", "Our DFT code, r²SCAN DFPT Γ-point phonons, permittivity and Born charges with their ground state (20 atoms, 36 k-points, further k-points of its own for the field's response): 36 s on 16 vCPUs (AMD EPYC).", "pydefect, finite-size charge corrections, 11 runs: 2 s each on 4 vCPUs, summing to 22 s.", "Our DFT code, r²SCAN single point, 4 runs (80 atoms, 1 k-point): from 45 s (charged cell) to 1.7 min (spin-polarised) on 4 vCPUs (Intel Xeon), summing to 4.2 min.", "Its runs, timed or not, include those on the perfect crystal, and any on an element, but not those behind its hull of competing phases."]}}